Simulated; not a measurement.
{"formula": "BaWO4", "space_group": "P2_1/c", "property": "point defect", "of": {"defect": "Pm on Ba's site", "site": ["Ba", "4e", 0.4969, 0.5633, 0.8536]}, "method": {"name": "r²SCAN supercell at one k-point, searched from several starting structures in PBEsol, relaxed in VASP, given its energies by single points in our DFT code, corrected for its size, and set against HSE06's band edges, with the 4f electrons of Pm held in the core, as many as Pm³⁺ has", "program": "VASP 6.6.1 for the supercells' structures, with our DFT code for their energies, our DFT code for the band edges and the permittivity, and pydefect 0.10.1 for the correction", "known_error": "This sort of defect wasn't checked systematically, but donors' levels deeper than 0.1 eV were 0.4 eV from measured ones on average, and anion vacancies' 0.6 eV; any level at which the 4f shell of Pm gains or loses an electron is missing, and so is any charge that needs one; formation energies were 0.5 eV off for Schottky and Frenkel pairs, nearly all in halides, and a like calculation of neutral oxygen vacancies was 0.8 eV off. All those tests but the oxygen vacancies' had VASP's energies for the supercells, and not our DFT code's. The cells weren't relaxed again in our DFT code, which would usually change the energies only slightly. A capture's relaxation and emission peak are more sensitive to that."}, "notes": ["Charges from +1 to −1 were calculated, in a supercell of 96 atoms whose images lie 10.4 Å apart. There, at one mean-value k-point, away from Γ, VASP relaxed eleven defect structures with PBEsol, and then, with r²SCAN, the best at each charge that the defect held. A relaxation stops, often at its first step in the second functional, once it is predicted to gain under 4 meV more in the first or 8 meV in the second, and that gain is counted. One that runs out of steps may have up to 50 meV left. The size correction (after Kumagai and Oba) uses a static permittivity of 13.5 to 18.4 by axis. Of two sites it is on the one that is lowest at a charge of +1, by 0.33 eV in PBEsol. Its other charges were started only there, and on another site its levels may differ.", "Only the nearest neighbours are listed, so longer bonds may be left out. In such a compound of W, HSE06's gap may be too wide as well as too narrow, and the levels' depths err with it. The edges' error also passes into the formation energies of charged states, and of those with a shallow or localised carrier.", "The remaining notes are on the crystal's structure and ground state.", "A real form can lie above another if it is made at high pressure or temperature. DFT can also misrank two forms, as r²SCAN puts rutile above anatase, and hcp Co above bcc.", "In a wide-gap oxide of Ti, V, Nb, Ta, Mo or W, the gap in r²SCAN is typically 0 to 15% below the measured edge of absorption, by our tests."], "caution": "Some of these results are doubtful; see the notes after them.", "structure": {"cell": {"a": 7.513, "b": 7.168, "c": 14.758, "beta": 116.23}, "sites": [["Ba", "4e", -0.0002, 0.1539, 0.1574], ["Ba", "4e", 0.4969, 0.5633, 0.8536], ["W", "4e", 0.0112, 0.1563, 0.4186], ["W", "4e", 0.4269, 0.5546, 0.5838], ["O", "4e", 0.1237, 0.0736, 0.5746], ["O", "4e", 0.1437, 0.7515, 0.7056], ["O", "4e", 0.1606, 0.1358, 0.974], ["O", "4e", 0.1779, 0.0232, 0.3875], ["O", "4e", 0.2235, 0.7264, 0.5465], ["O", "4e", 0.3797, 0.0856, 0.1718], ["O", "4e", 0.374, 0.1885, 0.83], ["O", "4e", 0.4223, 0.635, 0.4464]], "relaxed_in": "r²SCAN", "starting_structure": "a calculated one from the Materials Project"}, "values": {"host_band_gap_eV": 5.13, "stable_charges": [1, 0], "further_charges_may_be_stable": true, "transition_levels": [{"charges": "+1/0", "above_valence_band_eV": 4.12, "below_conduction_band_eV": 1.02, "kind": "electron localised at the defect"}], "formation_energy_with_fermi_level_at_valence_band_top_eV": {"+1": -3.17, "0": 0.94}, "formation_energy_with_fermi_level_in_mid_gap_eV": -0.61, "growth_for_these_energies": {"favours_the_defect": "most", "chemical_potentials_from_elements_at_0_K_eV": {"Pm": -5.01, "Ba": -4.22}, "in_equilibrium_with": ["elemental W", "solid Pm₂W₃O₁₂ from the Materials Project", "solid Pm₂WO₆ (structure by analogy)"]}, "unpaired_electrons_outside_4f_shells": {"+1": 0, "0": 1}, "capture_of_a_carrier": {"charge_before": 0, "captures": "hole", "zero_phonon_line_eV": 4.11, "relaxation_energy_eV": 1.03, "mean_phonon_energy_meV": 77, "huang_rhys_factor": 13.5, "classical_barrier_to_nonradiative_capture_eV": 2.3, "emission_peak_if_radiative_eV": 3.08, "emission_width_at_300_K_eV": 0.7}}, "ground_state": {"method": "r²SCAN", "program": "our DFT code", "energy_above_hull_meV_per_atom": 35, "magnetic_order": "none"}, "notes_on_the_results": {"notes": ["Aligned by the mean electrostatic potential, HSE06's valence-band top lies 0.71 eV below r²SCAN's, and its conduction-band bottom 0.41 eV above r²SCAN's, whose gap is 4.02 eV with the supercell's settings. These values leave out spin–orbit coupling, which narrows the ground state's gap by 0.06 eV. Unless it is said below, a deep level stays put while those edges move, so its depth changes by that edge's shift.", "The formation energies and levels are from single points in our DFT code with r²SCAN, at the same k-point, on the structures that VASP relaxed: the perfect cell's and the defect's at charges of +1 and −1, and also as the trapped electron distorts it. The elements' energies are our DFT code's too, as the chemical potentials are. The structures, the spins, the orbitals that decide which states count and the relaxation that follows a capture are VASP's. So are r²SCAN's own gap and band edges above, and the energy by which the perfect crystal traps a carrier, which therefore compares only roughly with the energies here. Our DFT code holds the 4f electrons of Pm in the core too, with an f projector that was set by agreement with VASP.", "At the level (+1/0) the electron is localised on a single W (one with 6 O neighbours). Its energy is taken from the orbital that it fills, in the distorted cell with that orbital empty, since r²SCAN would spread it out, and moves with the conduction-band bottom from r²SCAN to HSE06. It isn't known whether the defect can turn negative, since no starting structure put a second electron into the first one's distortion.", "At a charge of +1, it has 7 O at 2.40 to 2.55 Å, where Ba had 8 O at 2.57 to 3.11 Å (of which 1 O is now 3.76 Å away), and lies 0.3 Å off the site. At a charge of 0 the defect has the localised electron. 69% of its orbital is on one W, with 16% in all on two O nearby. The W's 6 bonds to O, of 1.76 to 2.30 Å, change by between −0.01 and +0.11 Å.", "At a charge of 0 the defect can capture a hole from the valence-band top, which frees 4.11 eV. The atoms then move, by 2.7 amu^½ Å in mass-weighted distance, and give 1.03 eV to phonons, so the emission peaks at 3.08 eV. Of that relaxation, 0.31 eV is the correction for the cell's size, mostly for the ions' polarisation beyond it. The motion and its forces are only those within the cell. By the forces that set off that motion, the phonons' mean energy is 77 meV, and so the Huang–Rhys factor is 13. That makes the band 0.66 eV wide at half its height in the cold, and 0.70 eV at 300 K. The two states' parabolas cross 2.3 eV up, which is the classical barrier to capture without light. Any error in HSE06's gap passes into these energies. Stiff modes rule the phonons' mean energy, so the Huang–Rhys factor is a lower bound. This isn't the light of a transition within Pm's own d or f shells, which wasn't calculated. The hole is taken from its band's edge, though by this method it first traps itself in this crystal, by 0.72 eV, which would lower the zero-phonon line by as much. In our tests in GaN, this method's emission peaks were 0.15 to 0.9 eV too low.", "The 4f electrons of Pm are held in the core, so any band edge, level or trapping that they would bring is left out. At a charge of −1 the extra electrons spread widely from each of the search's usual starting structures that settled in PBEsol, whose conduction band lies too low. A DX centre isn't ruled out.", "These further numbers aren't settled. A state at a charge of −1 isn't counted, since this method can't put a further, loosely held electron on the same footing as the trapped first one. If it is counted, then by r²SCAN's own states, at +1 and −1, without the trapped one, (+1/−1) lies 0.06 eV below the conduction-band bottom. A carrier in a wide orbital is counted from its band edge there, and moves with it from r²SCAN to HSE06. The energy of so spread an electron depends on the cell. At its one k-point, the perfect crystal's lowest empty level lies 0.00 eV above the conduction-band bottom.", "By this method an electron also traps itself in the perfect crystal, by 0.61 eV, so no more than the rest of its depth binds it to the defect.", "O₂ is taken as no richer than at 1000 K and 1 bar, and all else is at 0 K. With the Fermi level less than 3.17 eV above the valence-band top its energy is below zero, so it would form until it had pushed the Fermi level back.", "The remaining notes are on the crystal's structure and ground state.", "The crystal lies 35 meV per atom above another structure of this formula, one from the Materials Project in space group I4_1/a."]}, "run_times": {"this_property": ["Our DFT code, r²SCAN single point, 4 runs: from 12 s (48 atoms, 18 k-points) to 42 s (96 atoms, 1 k-point, charged cell) on 16 vCPUs, summing to 2.0 min.", "Our DFT code, r²SCAN single point (96 atoms, 1 k-point): 58 s on 4 vCPUs (Intel Xeon).", "Our DFT code, HSE06 single point with band energies (48 atoms, 8 k-points, bands at 1 k-point): 2.3 min on 32 vCPUs (AMD EPYC).", "Our DFT code, r²SCAN single point with band energies (48 atoms, 32 k-points, bands at 4 k-points): 16 s on 16 vCPUs (AMD EPYC).", "Our DFT code, r²SCAN single point with band energies (48 atoms, 32 k-points, bands at 12 k-points): 70 s on 4 vCPUs (Intel Xeon).", "Our DFT code, r²SCAN DFPT Γ-point phonons, permittivity and Born charges with their ground state (48 atoms, 18 k-points, further k-points of its own for the field's response): 4.6 min on 16 vCPUs (AMD EPYC).", "pydefect, finite-size charge corrections, 20 runs: 2 to 5 s each on 4 vCPUs, summing to 61 s.", "Its runs, timed or not, include those on the perfect crystal, and any on an element, but not those behind its hull of competing phases."]}}